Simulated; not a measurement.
{"material": "amorphous Al₀.₈Sm₀.₂O₁.₅ on GaN", "family": "amorphous insulators on GaN and silicon carbide", "design": {"channel": "GaN", "host": "Al", "guest": "Sm", "share": 0.2, "nitrogen": 0}, "what": "one periodic stack of amorphous Al₀.₈Sm₀.₂O₁.₅ and GaN(0001), with two interfaces", "formula": "Al40Ga120Sm10H18N120O84", "method": "Quenched from the melt with the learned potential PET-MAD, and partly relaxed in r²SCAN (our DFT code) with the channel's inner planes held. The barriers use this stack's line-up, HSE06 edges for the channel, and dielectric-dependent PBE0 edges for the vibrating glass. The channel is two mirrored halves, whose backs are capped with hydrogen and face each other across a gap.", "check_against_measurements": {"summary": "Barriers for holes were compared with 18 photoemission values from three groups, mostly of simple oxides on GaN. A change of insulator within one group's values was 0.63 eV off, against 1.03 eV for predicting no change, but among the metal oxides alone it was hardly better than predicting no change. Barriers for electrons failed the same check (1.6 eV off, no better than no change), and oxynitrides, the interface's own dipole and the other properties are unchecked.", "properties": {"barrier for holes": {"bar": "missed, with an error in a change of 0.63 eV, where 0.5 was allowed and predicting no change gives 1.03", "least_change_taken_as_resolved": "0.65 eV"}}, "failed": {"barrier for electrons": "an error in a change of 1.63 eV, against a bar of 0.50 and 1.60 for predicting no change"}}, "known_limit": "Against 12 measured cases on GaN and SiC, ten of this method's conduction edges were within about 0.8 eV, as often high as low. MgO's was about 3 eV too low, and that of an oxide of Al and Ti 1.5 eV too high. So a change in the barrier for electrons between insulators was no better than predicting none. Where our DFT code holds a lanthanide's 4f shell in the core, it uses pslibrary's PAW files with an added f projector. That projector was set by agreement with VASP, so a repeat in VASP isn't wholly independent.", "caveats": ["The learned potential treated Sm as Y. DFT has Sm with its 4f shell in the core, so the edges leave out any 4f levels.", "By our own rule, a cell is partly crystallised if its cations' strongest Bragg peak is over half a perfect crystal's. Glassy ones have 0.15 to 0.4 of it, and some lie between.", "The hybrid's gaps of these glasses can miss those of real films by about 2 eV either way. Silica's is 9.9 eV against a measured 8.9 (Afanas'ev and Stesmans, 2000), and MgO's barriers on GaN are 2.3 eV for holes and 0.1 for electrons, against a measured 1.2 and 2.8 (Supardan and colleagues, 2019)."], "against_photoemission": "This very pair wasn't compared. In the check's Al₂O₃ on GaN, the insulator's conduction edge over the channel's valence edge is 0.13 eV above the median of 3 series of measurements (whose values span 0.8 eV), and the barrier for holes is within 0.1 eV of the median of 2 series of measurements (whose values span 0.8 eV). This design may miss by another amount.", "quench_ps": 13.8, "partly_crystallised": false, "strongest_bragg_peak_of_the_cations": 0.251, "barriers_ev": {"electrons": 2.44, "holes": 1.173}, "r2scan_gap_at_one_k_point_ev": 2.036, "largest_force_left_ev_angstrom": 0.146, "structure_from_learned_potential": {"lattice_angstrom": [[9.567, 5.524, 0.0], [-9.567, 5.524, 0.0], [0.0, 0.0, 46.174]], "sites_fractional": [["Ga", 0.9932, 0.4992, 0.6077], ["Ga", 0.1696, 0.8351, 0.6092], ["Ga", 0.0075, 0.0051, 0.6058], ["Ga", 0.1637, 0.3401, 0.6065], ["Ga", 0.332, 0.6767, 0.6059], ["Ga", 0.3368, 0.1733, 0.607], ["Ga", 0.5024, 0.5079, 0.6046], ["Ga", 0.6718, 0.8388, 0.6063], ["Ga", 0.5032, 0.0086, 0.6105], ["Ga", 0.666, 0.3386, 0.6062], ["Ga", 0.8303, 0.6677, 0.6074], ["Ga", 0.8301, 0.1679, 0.6082], ["N", 0.1602, 0.6661, 0.5938], ["N", 0.3348, 0.0029, 0.5943], ["N", 0.1709, 0.1758, 0.5936], ["N", 0.3325, 0.506, 0.5931], ["N", 0.5046, 0.8422, 0.5947], ["N", 0.5006, 0.3399, 0.5927], ["N", 0.6694, 0.6731, 0.5921], ["N", 0.8381, 0.0063, 0.5935], ["N", 0.6676, 0.1713, 0.5939], ["N", 0.8326, 0.5038, 0.593], ["N", 0.0014, 0.8336, 0.5947], ["N", 0.9946, 0.3337, 0.5938], ["Ga", 0.1651, 0.6666, 0.5514], ["Ga", 0.3338, 0.9999, 0.552], ["Ga", 0.1678, 0.1682, 0.5512], ["Ga", 0.333, 0.5006, 0.551], ["Ga", 0.5011, 0.8354, 0.5517], ["Ga", 0.5, 0.3338, 0.5508], ["Ga", 0.6676, 0.6677, 0.5505], ["Ga", 0.8341, 0.0012, 0.5512], ["Ga", 0.6665, 0.1666, 0.5517], ["Ga", 0.8334, 0.5005, 0.5511], ["Ga", 0.0004, 0.8327, 0.5518], ["Ga", 0.9988, 0.3331, 0.5514], ["N", 0.0, 0.5, 0.5375], ["N", 0.1667, 0.8333, 0.5375], ["N", 0.0, 0.0, 0.5375], ["N", 0.1667, 0.3333, 0.5375], ["N", 0.3333, 0.6667, 0.5375], ["N", 0.3333, 0.1667, 0.5375], ["N", 0.5, 0.5, 0.5375], ["N", 0.6667, 0.8333, 0.5375], ["N", 0.5, 0.0, 0.5375], ["N", 0.6667, 0.3333, 0.5375], ["N", 0.8333, 0.6667, 0.5375], ["N", 0.8333, 0.1667, 0.5375], ["Ga", 0.0, 0.5, 0.4951], ["Ga", 0.1667, 0.8333, 0.4951], ["Ga", 0.0, 0.0, 0.4951], ["Ga", 0.1667, 0.3333, 0.4951], ["Ga", 0.3333, 0.6667, 0.4951], ["Ga", 0.3333, 0.1667, 0.4951], ["Ga", 0.5, 0.5, 0.4951], ["Ga", 0.6667, 0.8333, 0.4951], ["Ga", 0.5, 0.0, 0.4951], ["Ga", 0.6667, 0.3333, 0.4951], ["Ga", 0.8333, 0.6667, 0.4951], ["Ga", 0.8333, 0.1667, 0.4951], ["N", 0.1667, 0.6667, 0.4813], ["N", 0.3333, 1.0, 0.4813], ["N", 0.1667, 0.1667, 0.4813], ["N", 0.3333, 0.5, 0.4813], ["N", 0.5, 0.8333, 0.4813], ["N", 0.5, 0.3333, 0.4813], ["N", 0.6667, 0.6667, 0.4813], ["N", 0.8333, 1.0, 0.4813], ["N", 0.6667, 0.1667, 0.4813], ["N", 0.8333, 0.5, 0.4813], ["N", 0.0, 0.8333, 0.4813], ["N", 1.0, 0.3333, 0.4813], ["Ga", 0.1667, 0.6667, 0.4389], ["Ga", 0.3333, 1.0, 0.4389], ["Ga", 0.1667, 0.1667, 0.4389], ["Ga", 0.3333, 0.5, 0.4389], ["Ga", 0.5, 0.8333, 0.4389], ["Ga", 0.5, 0.3333, 0.4389], ["Ga", 0.6667, 0.6667, 0.4389], ["Ga", 0.8333, 1.0, 0.4389], ["Ga", 0.6667, 0.1667, 0.4389], ["Ga", 0.8333, 0.5, 0.4389], ["Ga", 0.0, 0.8333, 0.4389], ["Ga", 1.0, 0.3333, 0.4389], ["N", 0.0, 0.5, 0.425], ["N", 0.1667, 0.8333, 0.425], ["N", 0.0, 0.0, 0.425], ["N", 0.1667, 0.3333, 0.425], ["N", 0.3333, 0.6667, 0.425], ["N", 0.3333, 0.1667, 0.425], ["N", 0.5, 0.5, 0.425], ["N", 0.6667, 0.8333, 0.425], ["N", 0.5, 0.0, 0.425], ["N", 0.6667, 0.3333, 0.425], ["N", 0.8333, 0.6667, 0.425], ["N", 0.8333, 0.1667, 0.425], ["Ga", 0.0, 0.5, 0.3827], ["Ga", 0.1667, 0.8333, 0.3827], ["Ga", 0.0, 0.0, 0.3827], ["Ga", 0.1667, 0.3333, 0.3827], ["Ga", 0.3333, 0.6667, 0.3827], ["Ga", 0.3333, 0.1667, 0.3827], ["Ga", 0.5, 0.5, 0.3827], ["Ga", 0.6667, 0.8333, 0.3827], ["Ga", 0.5, 0.0, 0.3827], ["Ga", 0.6667, 0.3333, 0.3827], ["Ga", 0.8333, 0.6667, 0.3827], ["Ga", 0.8333, 0.1667, 0.3827], ["N", 0.1667, 0.6667, 0.3688], ["N", 0.3333, 1.0, 0.3688], ["N", 0.1667, 0.1667, 0.3688], ["N", 0.3333, 0.5, 0.3688], ["N", 0.5, 0.8333, 0.3688], ["N", 0.5, 0.3333, 0.3688], ["N", 0.6667, 0.6667, 0.3688], ["N", 0.8333, 1.0, 0.3688], ["N", 0.6667, 0.1667, 0.3688], ["N", 0.8333, 0.5, 0.3688], ["N", 0.0, 0.8333, 0.3688], ["N", 1.0, 0.3333, 0.3688], ["H", 0.3333, 1.0, 0.3467], ["H", 0.1667, 0.1667, 0.3467], ["H", 0.3333, 0.5, 0.3467], ["H", 0.5, 0.8333, 0.3467], ["H", 0.6667, 0.6667, 0.3467], ["H", 0.6667, 0.1667, 0.3467], ["H", 0.8333, 0.5, 0.3467], ["H", 0.0, 0.8333, 0.3467], ["H", 1.0, 0.3333, 0.3467], ["Ga", 0.0066, 0.4954, 0.003], ["Ga", 0.1679, 0.8295, 0.002], ["Ga", 0.0029, 0.9946, 0.0007], ["Ga", 0.1707, 0.3248, 0.9986], ["Ga", 0.3343, 0.659, 0.9993], ["Ga", 0.3357, 0.1642, 0.9996], ["Ga", 0.5049, 0.4929, 0.0013], ["Ga", 0.6712, 0.8248, 0.9998], ["Ga", 0.5004, 0.9913, 0.0012], ["Ga", 0.6757, 0.3301, 0.9989], ["Ga", 0.838, 0.6558, 0.0017], ["Ga", 0.8375, 0.159, 0.9977], ["N", 0.172, 0.6654, 0.015], ["N", 0.3355, 0.9976, 0.014], ["N", 0.1681, 0.1605, 0.0142], ["N", 0.3356, 0.4937, 0.0129], ["N", 0.5028, 0.8242, 0.0137], ["N", 0.5062, 0.3259, 0.0139], ["N", 0.6724, 0.6603, 0.015], ["N", 0.8362, 0.9945, 0.0136], ["N", 0.6706, 0.1602, 0.0122], ["N", 0.8376, 0.4921, 0.0154], ["N", 0.0007, 0.8276, 0.014], ["N", 0.0031, 0.3242, 0.0133], ["Ga", 0.1679, 0.6668, 0.0569], ["Ga", 0.334, 0.0006, 0.0563], ["Ga", 0.1671, 0.1664, 0.0562], ["Ga", 0.3334, 0.4992, 0.0558], ["Ga", 0.5003, 0.8315, 0.0561], ["Ga", 0.5011, 0.3321, 0.0561], ["Ga", 0.6673, 0.6662, 0.0566], ["Ga", 0.8335, 0.9996, 0.0559], ["Ga", 0.6679, 0.1664, 0.0555], ["Ga", 0.8331, 0.4987, 0.057], ["Ga", 0.9998, 0.8328, 0.0566], ["Ga", 0.0001, 0.3308, 0.0559], ["N", 0.0, 0.5, 0.0701], ["N", 0.1667, 0.8333, 0.0701], ["N", 0.0, 0.0, 0.0701], ["N", 0.1667, 0.3333, 0.0701], ["N", 0.3333, 0.6667, 0.0701], ["N", 0.3333, 0.1667, 0.0701], ["N", 0.5, 0.5, 0.0701], ["N", 0.6667, 0.8333, 0.0701], ["N", 0.5, 0.0, 0.0701], ["N", 0.6667, 0.3333, 0.0701], ["N", 0.8333, 0.6667, 0.0701], ["N", 0.8333, 0.1667, 0.0701], ["Ga", 0.0, 0.5, 0.1125], ["Ga", 0.1667, 0.8333, 0.1125], ["Ga", 0.0, 0.0, 0.1125], ["Ga", 0.1667, 0.3333, 0.1125], ["Ga", 0.3333, 0.6667, 0.1125], ["Ga", 0.3333, 0.1667, 0.1125], ["Ga", 0.5, 0.5, 0.1125], ["Ga", 0.6667, 0.8333, 0.1125], ["Ga", 0.5, 0.0, 0.1125], ["Ga", 0.6667, 0.3333, 0.1125], ["Ga", 0.8333, 0.6667, 0.1125], ["Ga", 0.8333, 0.1667, 0.1125], ["N", 0.1667, 0.6667, 0.1264], ["N", 0.3333, 1.0, 0.1264], ["N", 0.1667, 0.1667, 0.1264], ["N", 0.3333, 0.5, 0.1264], ["N", 0.5, 0.8333, 0.1264], ["N", 0.5, 0.3333, 0.1264], ["N", 0.6667, 0.6667, 0.1264], ["N", 0.8333, 1.0, 0.1264], ["N", 0.6667, 0.1667, 0.1264], ["N", 0.8333, 0.5, 0.1264], ["N", 0.0, 0.8333, 0.1264], ["N", 1.0, 0.3333, 0.1264], ["Ga", 0.1667, 0.6667, 0.1687], ["Ga", 0.3333, 1.0, 0.1687], ["Ga", 0.1667, 0.1667, 0.1687], ["Ga", 0.3333, 0.5, 0.1687], ["Ga", 0.5, 0.8333, 0.1687], ["Ga", 0.5, 0.3333, 0.1687], ["Ga", 0.6667, 0.6667, 0.1687], ["Ga", 0.8333, 1.0, 0.1687], ["Ga", 0.6667, 0.1667, 0.1687], ["Ga", 0.8333, 0.5, 0.1687], ["Ga", 0.0, 0.8333, 0.1687], ["Ga", 1.0, 0.3333, 0.1687], ["N", 0.0, 0.5, 0.1826], ["N", 0.1667, 0.8333, 0.1826], ["N", 0.0, 0.0, 0.1826], ["N", 0.1667, 0.3333, 0.1826], ["N", 0.3333, 0.6667, 0.1826], ["N", 0.3333, 0.1667, 0.1826], ["N", 0.5, 0.5, 0.1826], ["N", 0.6667, 0.8333, 0.1826], ["N", 0.5, 0.0, 0.1826], ["N", 0.6667, 0.3333, 0.1826], ["N", 0.8333, 0.6667, 0.1826], ["N", 0.8333, 0.1667, 0.1826], ["Ga", 0.0, 0.5, 0.225], ["Ga", 0.1667, 0.8333, 0.225], ["Ga", 0.0, 0.0, 0.225], ["Ga", 0.1667, 0.3333, 0.225], ["Ga", 0.3333, 0.6667, 0.225], ["Ga", 0.3333, 0.1667, 0.225], ["Ga", 0.5, 0.5, 0.225], ["Ga", 0.6667, 0.8333, 0.225], ["Ga", 0.5, 0.0, 0.225], ["Ga", 0.6667, 0.3333, 0.225], ["Ga", 0.8333, 0.6667, 0.225], ["Ga", 0.8333, 0.1667, 0.225], ["N", 0.1667, 0.6667, 0.2389], ["N", 0.3333, 1.0, 0.2389], ["N", 0.1667, 0.1667, 0.2389], ["N", 0.3333, 0.5, 0.2389], ["N", 0.5, 0.8333, 0.2389], ["N", 0.5, 0.3333, 0.2389], ["N", 0.6667, 0.6667, 0.2389], ["N", 0.8333, 1.0, 0.2389], ["N", 0.6667, 0.1667, 0.2389], ["N", 0.8333, 0.5, 0.2389], ["N", 0.0, 0.8333, 0.2389], ["N", 1.0, 0.3333, 0.2389], ["H", 0.3333, 1.0, 0.2609], ["H", 0.1667, 0.1667, 0.2609], ["H", 0.3333, 0.5, 0.2609], ["H", 0.5, 0.8333, 0.2609], ["H", 0.6667, 0.6667, 0.2609], ["H", 0.6667, 0.1667, 0.2609], ["H", 0.8333, 0.5, 0.2609], ["H", 0.0, 0.8333, 0.2609], ["H", 1.0, 0.3333, 0.2609], ["O", 0.721, 0.3085, 0.6952], ["O", 0.1702, 0.314, 0.9585], ["O", 0.666, 0.0374, 0.6999], ["O", 0.7255, 0.7371, 0.8649], ["O", 0.2137, 0.268, 0.8624], ["O", 0.209, 0.2045, 0.7035], ["O", 0.5273, 0.4712, 0.8607], ["Al", 0.8058, 0.489, 0.6668], ["Al", 0.7968, 0.1564, 0.8587], ["O", 0.2736, 0.6131, 0.7712], ["Al", 0.6928, 0.5579, 0.8785], ["O", 0.8354, 0.1241, 0.9576], ["Al", 0.0876, 0.9032, 0.9376], ["O", 0.3429, 0.1105, 0.7964], ["O", 0.1463, 0.5791, 0.6922], ["O", 0.8287, 0.1392, 0.6491], ["Al", 0.5969, 0.205, 0.8833], ["O", 0.8669, 0.9957, 0.7793], ["O", 0.6614, 0.3835, 0.8922], ["Al", 0.4025, 0.7844, 0.7753], ["Al", 0.1899, 0.7317, 0.8467], ["Al", 0.9448, 0.8962, 0.7683], ["Al", 0.3412, 0.5383, 0.6556], ["Al", 0.3089, 0.9421, 0.7948], ["O", 0.9105, 0.0189, 0.6967], ["Sm", 0.3171, 0.6113, 0.7259], ["O", 0.17, 0.8478, 0.8703], ["Sm", 0.2588, 0.2171, 0.7646], ["O", 0.8904, 0.5246, 0.8046], ["O", 0.013, 0.7003, 0.7545], ["O", 0.6583, 0.3488, 0.6458], ["O", 0.3222, 0.6798, 0.6456], ["O", 0.1616, 0.8415, 0.7033], ["O", 0.1867, 0.8385, 0.6488], ["Al", 0.3535, 0.4218, 0.8771], ["Al", 0.061, 0.1233, 0.875], ["Al", 0.6905, 0.6517, 0.9502], ["Al", 0.9925, 0.8071, 0.8777], ["Al", 0.5135, 0.255, 0.7886], ["O", 0.488, 0.2412, 0.7501], ["O", 0.3233, 0.8272, 0.9108], ["O", 0.8354, 0.6285, 0.9606], ["Sm", 0.708, 0.88, 0.7229], ["O", 0.5492, 0.8111, 0.9009], ["O", 0.8194, 0.3279, 0.8505], ["Al", 0.8604, 0.6383, 0.7311], ["Al", 0.6957, 0.7909, 0.8981], ["O", 0.2969, 0.5408, 0.8958], ["Al", 0.3699, 0.3678, 0.7057], ["O", 0.6929, 0.8046, 0.961], ["O", 0.2989, 0.6563, 0.9591], ["O", 0.5018, 0.5565, 0.6436], ["O", 0.7065, 0.4923, 0.7434], ["Al", 0.225, 0.2095, 0.9335], ["Al", 0.5087, 0.227, 0.6668], ["Al", 0.0404, 0.1859, 0.7097], ["O", 0.6324, 0.7006, 0.6974], ["O", 0.0209, 0.9956, 0.9593], ["O", 0.7181, 0.1502, 0.8917], ["O", 0.682, 0.9955, 0.8412], ["Sm", 0.128, 0.3697, 0.8314], ["O", 0.334, 0.1898, 0.9605], ["O", 0.3457, 0.5099, 0.8389], ["O", 0.1166, 0.9793, 0.7531], ["Al", 0.9213, 0.4867, 0.8726], ["O", 0.5268, 0.7742, 0.7519], ["Al", 0.4969, 0.5185, 0.8258], ["O", 0.5153, 0.3587, 0.6936], ["O", 0.2127, 0.034, 0.914], ["O", 0.4476, 0.9083, 0.8043], ["Al", 0.2226, 0.7506, 0.678], ["O", 0.1733, 0.8378, 0.9607], ["Al", 0.6638, 0.674, 0.6622], ["O", 0.7108, 0.3452, 0.9583], ["O", 0.3108, 0.8762, 0.7594], ["Al", 0.5044, 0.9444, 0.8407], ["Al", 0.787, 0.1975, 0.6841], ["Al", 0.3228, 0.9828, 0.8933], ["O", 0.1663, 0.7868, 0.8114], ["O", 0.8758, 0.6201, 0.868], ["O", 0.6657, 0.6258, 0.9129], ["O", 0.0085, 0.4974, 0.9637], ["O", 0.7225, 0.8445, 0.646], ["O", 0.9314, 0.8066, 0.8003], ["Al", 0.1632, 0.8535, 0.7403], ["Al", 0.867, 0.0032, 0.6594], ["O", 0.6467, 0.2419, 0.8027], ["Sm", 0.5234, 0.3248, 0.9338], ["O", 0.0214, 0.018, 0.6456], ["O", 0.3884, 0.8108, 0.696], ["O", 0.0482, 0.2165, 0.7458], ["O", 0.9465, 0.4672, 0.6485], ["Al", 0.995, 0.6897, 0.7942], ["O", 0.3532, 0.1846, 0.6465], ["O", 0.9717, 0.2873, 0.6929], ["O", 0.3676, 0.7805, 0.8548], ["O", 0.4746, 0.9516, 0.962], ["O", 0.3584, 0.3398, 0.9112], ["O", 0.946, 0.4742, 0.9107], ["O", 0.9263, 0.2843, 0.7997], ["O", 0.8179, 0.7716, 0.7438], ["O", 0.0642, 0.1665, 0.9134], ["Al", 0.3778, 0.721, 0.8899], ["O", 0.086, 0.5537, 0.8544], ["O", 0.9604, 0.7933, 0.9145], ["O", 0.3851, 0.436, 0.7411], ["O", 0.9583, 0.1771, 0.8558], ["O", 0.5438, 0.4999, 0.9628], ["O", 0.4834, 0.1185, 0.9131], ["O", 0.4641, 0.0592, 0.8611], ["Al", 0.3151, 0.817, 0.9487], ["Sm", 0.1938, 0.0193, 0.6763], ["Al", 0.8698, 0.4911, 0.9444], ["Al", 0.0623, 0.4343, 0.67], ["Al", 0.9755, 0.1815, 0.7805], ["Sm", 0.5846, 0.5825, 0.7641], ["O", 0.8049, 0.9571, 0.9118], ["O", 0.6155, 0.6755, 0.8076], ["Al", 0.6118, 0.3363, 0.7231], ["Sm", 0.7998, 0.8705, 0.8275], ["O", 0.8733, 0.5988, 0.6961], ["O", 0.4205, 0.0887, 0.6929], ["Sm", 0.1419, 0.4634, 0.9325], ["O", 0.1689, 0.3976, 0.6453], ["O", 0.486, 0.4012, 0.7967], ["O", 0.1348, 0.2294, 0.7985], ["O", 0.7824, 0.6252, 0.6465], ["Al", 0.4959, 0.9836, 0.6858], ["Al", 0.9263, 0.0567, 0.9377], ["O", 0.5302, 0.05, 0.6493], ["Al", 0.8184, 0.3504, 0.8108], ["O", 0.9896, 0.9511, 0.8614], ["O", 0.3311, 0.4863, 0.6905], ["Sm", 0.6371, 0.0091, 0.9281]]}, "structure_after_r2scan": {"lattice_angstrom": [[9.567, 5.524, 0.0], [-9.567, 5.524, 0.0], [0.0, 0.0, 46.174]], "sites_fractional": [["Ga", 0.9904, 0.4996, 0.6068], ["Ga", 0.1675, 0.8357, 0.6091], ["Ga", 0.004, 0.0056, 0.6056], ["Ga", 0.1616, 0.3408, 0.6066], ["Ga", 0.3298, 0.6777, 0.606], ["Ga", 0.3347, 0.1737, 0.6078], ["Ga", 0.4992, 0.508, 0.605], ["Ga", 0.6685, 0.8391, 0.6064], ["Ga", 0.5008, 0.0103, 0.6108], ["Ga", 0.6627, 0.3392, 0.6064], ["Ga", 0.8281, 0.6698, 0.6069], ["Ga", 0.8275, 0.1676, 0.6077], ["N", 0.1581, 0.6666, 0.5935], ["N", 0.333, 0.0039, 0.5944], ["N", 0.169, 0.1764, 0.5938], ["N", 0.3301, 0.5068, 0.593], ["N", 0.5023, 0.8438, 0.5948], ["N", 0.4977, 0.3403, 0.5928], ["N", 0.666, 0.6734, 0.5921], ["N", 0.8347, 0.0057, 0.5931], ["N", 0.6653, 0.1725, 0.594], ["N", 0.8294, 0.5047, 0.5928], ["N", 0.9997, 0.8348, 0.5944], ["N", 0.9926, 0.3339, 0.5936], ["Ga", 0.165, 0.6667, 0.5514], ["Ga", 0.3337, 0.0002, 0.5522], ["Ga", 0.1679, 0.1685, 0.5514], ["Ga", 0.3328, 0.5008, 0.551], ["Ga", 0.5008, 0.8357, 0.5519], ["Ga", 0.4995, 0.3338, 0.551], ["Ga", 0.6671, 0.6677, 0.5506], ["Ga", 0.8335, 0.001, 0.5511], ["Ga", 0.6661, 0.1667, 0.5518], ["Ga", 0.8328, 0.5005, 0.5511], ["Ga", 0.0003, 0.8328, 0.5518], ["Ga", 0.9986, 0.333, 0.5513], ["N", 0.0, 0.5, 0.5375], ["N", 0.1667, 0.8333, 0.5375], ["N", 0.0, 0.0, 0.5375], ["N", 0.1667, 0.3333, 0.5375], ["N", 0.3333, 0.6667, 0.5375], ["N", 0.3333, 0.1667, 0.5375], ["N", 0.5, 0.5, 0.5375], ["N", 0.6667, 0.8333, 0.5375], ["N", 0.5, 0.0, 0.5375], ["N", 0.6667, 0.3333, 0.5375], ["N", 0.8333, 0.6667, 0.5375], ["N", 0.8333, 0.1667, 0.5375], ["Ga", 0.0, 0.5, 0.4951], ["Ga", 0.1667, 0.8333, 0.4951], ["Ga", 0.0, 0.0, 0.4951], ["Ga", 0.1667, 0.3333, 0.4951], ["Ga", 0.3333, 0.6667, 0.4951], ["Ga", 0.3333, 0.1667, 0.4951], ["Ga", 0.5, 0.5, 0.4951], ["Ga", 0.6667, 0.8333, 0.4951], ["Ga", 0.5, 0.0, 0.4951], ["Ga", 0.6667, 0.3333, 0.4951], ["Ga", 0.8333, 0.6667, 0.4951], ["Ga", 0.8333, 0.1667, 0.4951], ["N", 0.1667, 0.6667, 0.4813], ["N", 0.3333, 1.0, 0.4813], ["N", 0.1667, 0.1667, 0.4813], ["N", 0.3333, 0.5, 0.4813], ["N", 0.5, 0.8333, 0.4813], ["N", 0.5, 0.3333, 0.4813], ["N", 0.6667, 0.6667, 0.4813], ["N", 0.8333, 1.0, 0.4813], ["N", 0.6667, 0.1667, 0.4813], ["N", 0.8333, 0.5, 0.4813], ["N", 0.0, 0.8333, 0.4813], ["N", 1.0, 0.3333, 0.4813], ["Ga", 0.1667, 0.6667, 0.4389], ["Ga", 0.3333, 1.0, 0.4389], ["Ga", 0.1667, 0.1667, 0.4389], ["Ga", 0.3333, 0.5, 0.4389], ["Ga", 0.5, 0.8333, 0.4389], ["Ga", 0.5, 0.3333, 0.4389], ["Ga", 0.6667, 0.6667, 0.4389], ["Ga", 0.8333, 1.0, 0.4389], ["Ga", 0.6667, 0.1667, 0.4389], ["Ga", 0.8333, 0.5, 0.4389], ["Ga", 0.0, 0.8333, 0.4389], ["Ga", 1.0, 0.3333, 0.4389], ["N", 0.0, 0.5, 0.425], ["N", 0.1667, 0.8333, 0.425], ["N", 0.0, 0.0, 0.425], ["N", 0.1667, 0.3333, 0.425], ["N", 0.3333, 0.6667, 0.425], ["N", 0.3333, 0.1667, 0.425], ["N", 0.5, 0.5, 0.425], ["N", 0.6667, 0.8333, 0.425], ["N", 0.5, 0.0, 0.425], ["N", 0.6667, 0.3333, 0.425], ["N", 0.8333, 0.6667, 0.425], ["N", 0.8333, 0.1667, 0.425], ["Ga", 0.0, 0.5, 0.3827], ["Ga", 0.1667, 0.8333, 0.3827], ["Ga", 0.0, 0.0, 0.3827], ["Ga", 0.1667, 0.3333, 0.3827], ["Ga", 0.3333, 0.6667, 0.3827], ["Ga", 0.3333, 0.1667, 0.3827], ["Ga", 0.5, 0.5, 0.3827], ["Ga", 0.6667, 0.8333, 0.3827], ["Ga", 0.5, 0.0, 0.3827], ["Ga", 0.6667, 0.3333, 0.3827], ["Ga", 0.8333, 0.6667, 0.3827], ["Ga", 0.8333, 0.1667, 0.3827], ["N", 0.1667, 0.6667, 0.3688], ["N", 0.3333, 1.0, 0.3688], ["N", 0.1667, 0.1667, 0.3688], ["N", 0.3333, 0.5, 0.3688], ["N", 0.5, 0.8333, 0.3688], ["N", 0.5, 0.3333, 0.3688], ["N", 0.6667, 0.6667, 0.3688], ["N", 0.8333, 1.0, 0.3688], ["N", 0.6667, 0.1667, 0.3688], ["N", 0.8333, 0.5, 0.3688], ["N", 0.0, 0.8333, 0.3688], ["N", 1.0, 0.3333, 0.3688], ["H", 0.3333, 1.0, 0.3467], ["H", 0.1667, 0.1667, 0.3467], ["H", 0.3333, 0.5, 0.3467], ["H", 0.5, 0.8333, 0.3467], ["H", 0.6667, 0.6667, 0.3467], ["H", 0.6667, 0.1667, 0.3467], ["H", 0.8333, 0.5, 0.3467], ["H", 0.0, 0.8333, 0.3467], ["H", 1.0, 0.3333, 0.3467], ["Ga", 0.0055, 0.4968, 0.0028], ["Ga", 0.1664, 0.8308, 0.0021], ["Ga", 0.0017, 0.9959, 0.0009], ["Ga", 0.1683, 0.3245, 0.9993], ["Ga", 0.3329, 0.6596, 0.9991], ["Ga", 0.3346, 0.1661, 0.9993], ["Ga", 0.5036, 0.4956, 0.0018], ["Ga", 0.6713, 0.827, 0.0003], ["Ga", 0.4977, 0.9916, 0.0016], ["Ga", 0.6741, 0.3307, 0.9989], ["Ga", 0.8357, 0.6561, 0.002], ["Ga", 0.8366, 0.1606, 0.9981], ["N", 0.1712, 0.6668, 0.015], ["N", 0.3337, 0.9991, 0.0142], ["N", 0.1674, 0.1607, 0.0146], ["N", 0.3335, 0.4945, 0.0132], ["N", 0.5019, 0.8247, 0.0138], ["N", 0.5054, 0.3278, 0.0138], ["N", 0.6719, 0.6622, 0.0154], ["N", 0.8361, 0.9966, 0.0139], ["N", 0.6689, 0.1607, 0.0124], ["N", 0.8363, 0.4927, 0.0155], ["N", 0.9991, 0.8284, 0.014], ["N", 0.0018, 0.326, 0.0136], ["Ga", 0.1678, 0.667, 0.0567], ["Ga", 0.3336, 0.0009, 0.0563], ["Ga", 0.167, 0.1664, 0.0563], ["Ga", 0.333, 0.4995, 0.0558], ["Ga", 0.5001, 0.8314, 0.056], ["Ga", 0.501, 0.3322, 0.0559], ["Ga", 0.6674, 0.6666, 0.0568], ["Ga", 0.8336, 0.9999, 0.056], ["Ga", 0.6677, 0.1665, 0.0554], ["Ga", 0.833, 0.4988, 0.057], ["Ga", 0.9996, 0.8329, 0.0565], ["Ga", 0.0, 0.3313, 0.0559], ["N", 0.0, 0.5, 0.0701], ["N", 0.1667, 0.8333, 0.0701], ["N", 0.0, 0.0, 0.0701], ["N", 0.1667, 0.3333, 0.0701], ["N", 0.3333, 0.6667, 0.0701], ["N", 0.3333, 0.1667, 0.0701], ["N", 0.5, 0.5, 0.0701], ["N", 0.6667, 0.8333, 0.0701], ["N", 0.5, 0.0, 0.0701], ["N", 0.6667, 0.3333, 0.0701], ["N", 0.8333, 0.6667, 0.0701], ["N", 0.8333, 0.1667, 0.0701], ["Ga", 0.0, 0.5, 0.1125], ["Ga", 0.1667, 0.8333, 0.1125], ["Ga", 0.0, 0.0, 0.1125], ["Ga", 0.1667, 0.3333, 0.1125], ["Ga", 0.3333, 0.6667, 0.1125], ["Ga", 0.3333, 0.1667, 0.1125], ["Ga", 0.5, 0.5, 0.1125], ["Ga", 0.6667, 0.8333, 0.1125], ["Ga", 0.5, 0.0, 0.1125], ["Ga", 0.6667, 0.3333, 0.1125], ["Ga", 0.8333, 0.6667, 0.1125], ["Ga", 0.8333, 0.1667, 0.1125], ["N", 0.1667, 0.6667, 0.1264], ["N", 0.3333, 1.0, 0.1264], ["N", 0.1667, 0.1667, 0.1264], ["N", 0.3333, 0.5, 0.1264], ["N", 0.5, 0.8333, 0.1264], ["N", 0.5, 0.3333, 0.1264], ["N", 0.6667, 0.6667, 0.1264], ["N", 0.8333, 1.0, 0.1264], ["N", 0.6667, 0.1667, 0.1264], ["N", 0.8333, 0.5, 0.1264], ["N", 0.0, 0.8333, 0.1264], ["N", 1.0, 0.3333, 0.1264], ["Ga", 0.1667, 0.6667, 0.1687], ["Ga", 0.3333, 1.0, 0.1687], ["Ga", 0.1667, 0.1667, 0.1687], ["Ga", 0.3333, 0.5, 0.1687], ["Ga", 0.5, 0.8333, 0.1687], ["Ga", 0.5, 0.3333, 0.1687], ["Ga", 0.6667, 0.6667, 0.1687], ["Ga", 0.8333, 1.0, 0.1687], ["Ga", 0.6667, 0.1667, 0.1687], ["Ga", 0.8333, 0.5, 0.1687], ["Ga", 0.0, 0.8333, 0.1687], ["Ga", 1.0, 0.3333, 0.1687], ["N", 0.0, 0.5, 0.1826], ["N", 0.1667, 0.8333, 0.1826], ["N", 0.0, 0.0, 0.1826], ["N", 0.1667, 0.3333, 0.1826], ["N", 0.3333, 0.6667, 0.1826], ["N", 0.3333, 0.1667, 0.1826], ["N", 0.5, 0.5, 0.1826], ["N", 0.6667, 0.8333, 0.1826], ["N", 0.5, 0.0, 0.1826], ["N", 0.6667, 0.3333, 0.1826], ["N", 0.8333, 0.6667, 0.1826], ["N", 0.8333, 0.1667, 0.1826], ["Ga", 0.0, 0.5, 0.225], ["Ga", 0.1667, 0.8333, 0.225], ["Ga", 0.0, 0.0, 0.225], ["Ga", 0.1667, 0.3333, 0.225], ["Ga", 0.3333, 0.6667, 0.225], ["Ga", 0.3333, 0.1667, 0.225], ["Ga", 0.5, 0.5, 0.225], ["Ga", 0.6667, 0.8333, 0.225], ["Ga", 0.5, 0.0, 0.225], ["Ga", 0.6667, 0.3333, 0.225], ["Ga", 0.8333, 0.6667, 0.225], ["Ga", 0.8333, 0.1667, 0.225], ["N", 0.1667, 0.6667, 0.2389], ["N", 0.3333, 1.0, 0.2389], ["N", 0.1667, 0.1667, 0.2389], ["N", 0.3333, 0.5, 0.2389], ["N", 0.5, 0.8333, 0.2389], ["N", 0.5, 0.3333, 0.2389], ["N", 0.6667, 0.6667, 0.2389], ["N", 0.8333, 1.0, 0.2389], ["N", 0.6667, 0.1667, 0.2389], ["N", 0.8333, 0.5, 0.2389], ["N", 0.0, 0.8333, 0.2389], ["N", 1.0, 0.3333, 0.2389], ["H", 0.3333, 1.0, 0.2609], ["H", 0.1667, 0.1667, 0.2609], ["H", 0.3333, 0.5, 0.2609], ["H", 0.5, 0.8333, 0.2609], ["H", 0.6667, 0.6667, 0.2609], ["H", 0.6667, 0.1667, 0.2609], ["H", 0.8333, 0.5, 0.2609], ["H", 0.0, 0.8333, 0.2609], ["H", 1.0, 0.3333, 0.2609], ["O", 0.6956, 0.2908, 0.6951], ["O", 0.1596, 0.3049, 0.9597], ["O", 0.6575, 0.0332, 0.6985], ["O", 0.7161, 0.7399, 0.8652], ["O", 0.1954, 0.2719, 0.8627], ["O", 0.1987, 0.2098, 0.7038], ["O", 0.5136, 0.4761, 0.8614], ["Al", 0.8019, 0.4961, 0.6645], ["Al", 0.7853, 0.1588, 0.857], ["O", 0.2549, 0.6007, 0.7768], ["Al", 0.684, 0.5621, 0.8772], ["O", 0.8329, 0.1271, 0.9581], ["Al", 0.0818, 0.9026, 0.9381], ["O", 0.325, 0.104, 0.7971], ["O", 0.1346, 0.5754, 0.6907], ["O", 0.8202, 0.1363, 0.6483], ["Al", 0.5802, 0.2059, 0.8821], ["O", 0.8476, 0.9923, 0.7718], ["O", 0.6547, 0.3864, 0.8888], ["Al", 0.3845, 0.7734, 0.778], ["Al", 0.1805, 0.7359, 0.8471], ["Al", 0.9317, 0.8927, 0.7656], ["Al", 0.3357, 0.5411, 0.6561], ["Al", 0.2911, 0.9366, 0.7944], ["O", 0.9056, 0.0209, 0.6965], ["Sm", 0.2887, 0.5989, 0.7287], ["O", 0.1624, 0.8503, 0.8713], ["Sm", 0.2425, 0.2145, 0.7645], ["O", 0.871, 0.5257, 0.8048], ["O", 0.0019, 0.6917, 0.7545], ["O", 0.6526, 0.3534, 0.6459], ["O", 0.3182, 0.6823, 0.6455], ["O", 0.1509, 0.8306, 0.703], ["O", 0.1804, 0.8361, 0.6485], ["Al", 0.3384, 0.4264, 0.8763], ["Al", 0.048, 0.1222, 0.8749], ["Al", 0.6909, 0.6592, 0.9502], ["Al", 0.9854, 0.8071, 0.8787], ["Al", 0.4955, 0.2501, 0.7907], ["O", 0.4801, 0.2386, 0.752], ["O", 0.3187, 0.8328, 0.9112], ["O", 0.829, 0.6268, 0.9611], ["Sm", 0.6939, 0.8796, 0.7247], ["O", 0.5417, 0.8131, 0.9013], ["O", 0.8341, 0.3367, 0.8487], ["Al", 0.851, 0.6277, 0.7305], ["Al", 0.6864, 0.7919, 0.8984], ["O", 0.2931, 0.5492, 0.8951], ["Al", 0.3611, 0.3702, 0.7057], ["O", 0.6999, 0.8137, 0.9616], ["O", 0.2947, 0.6556, 0.9593], ["O", 0.4955, 0.5569, 0.6438], ["O", 0.7015, 0.4816, 0.7436], ["Al", 0.2149, 0.205, 0.9337], ["Al", 0.5069, 0.2263, 0.6681], ["Al", 0.0296, 0.1903, 0.7088], ["O", 0.6268, 0.6959, 0.6979], ["O", 0.0171, 0.9966, 0.9595], ["O", 0.7065, 0.1576, 0.8893], ["O", 0.6656, 0.9999, 0.8401], ["Sm", 0.107, 0.3717, 0.8297], ["O", 0.3313, 0.1946, 0.9605], ["O", 0.3306, 0.5094, 0.8388], ["O", 0.1035, 0.9729, 0.7506], ["Al", 0.9118, 0.4895, 0.8726], ["O", 0.5038, 0.7626, 0.7534], ["Al", 0.4828, 0.5199, 0.826], ["O", 0.5038, 0.3554, 0.6948], ["O", 0.2037, 0.0364, 0.9148], ["O", 0.4315, 0.9076, 0.8043], ["Al", 0.2171, 0.7477, 0.6772], ["O", 0.1675, 0.8375, 0.961], ["Al", 0.6566, 0.6743, 0.6625], ["O", 0.7063, 0.3451, 0.9586], ["O", 0.2921, 0.8624, 0.7598], ["Al", 0.4902, 0.9507, 0.8402], ["Al", 0.773, 0.1933, 0.6825], ["Al", 0.3131, 0.9856, 0.8936], ["O", 0.15, 0.7856, 0.812], ["O", 0.8681, 0.6244, 0.8679], ["O", 0.6593, 0.6254, 0.9131], ["O", 0.0037, 0.498, 0.9637], ["O", 0.7133, 0.844, 0.6463], ["O", 0.9226, 0.8121, 0.7985], ["Al", 0.1493, 0.8441, 0.7398], ["Al", 0.8586, 0.0018, 0.6595], ["O", 0.6255, 0.2423, 0.8081], ["Sm", 0.5205, 0.3416, 0.9323], ["O", 0.0116, 0.0168, 0.6451], ["O", 0.38, 0.8087, 0.6961], ["O", 0.0405, 0.2341, 0.7444], ["O", 0.9377, 0.4658, 0.647], ["Al", 0.9806, 0.6895, 0.794], ["O", 0.351, 0.1847, 0.647], ["O", 0.9573, 0.2865, 0.6916], ["O", 0.359, 0.7863, 0.8547], ["O", 0.4641, 0.9509, 0.9629], ["O", 0.3389, 0.3438, 0.9114], ["O", 0.9321, 0.4726, 0.9106], ["O", 0.8969, 0.2773, 0.7955], ["O", 0.8089, 0.7606, 0.7425], ["O", 0.0529, 0.1673, 0.9136], ["Al", 0.3718, 0.7278, 0.8896], ["O", 0.0796, 0.5614, 0.856], ["O", 0.9538, 0.7911, 0.9155], ["O", 0.3707, 0.4345, 0.7413], ["O", 0.9362, 0.1563, 0.8538], ["O", 0.5396, 0.5131, 0.9634], ["O", 0.4738, 0.1238, 0.9127], ["O", 0.4466, 0.0611, 0.8609], ["Al", 0.3081, 0.8149, 0.9488], ["Sm", 0.181, 0.0172, 0.6775], ["Al", 0.8651, 0.4918, 0.9447], ["Al", 0.0511, 0.4318, 0.6687], ["Al", 0.9526, 0.1783, 0.7773], ["Sm", 0.5779, 0.5792, 0.7641], ["O", 0.7984, 0.9575, 0.9117], ["O", 0.6049, 0.6758, 0.8084], ["Al", 0.5984, 0.3266, 0.7237], ["Sm", 0.7973, 0.8835, 0.8279], ["O", 0.8645, 0.589, 0.6956], ["O", 0.4123, 0.0858, 0.694], ["Sm", 0.1321, 0.4517, 0.9309], ["O", 0.1637, 0.399, 0.6452], ["O", 0.4671, 0.396, 0.798], ["O", 0.0993, 0.2097, 0.7981], ["O", 0.78, 0.6321, 0.646], ["Al", 0.486, 0.9807, 0.6859], ["Al", 0.9178, 0.0537, 0.9381], ["O", 0.5247, 0.0537, 0.6497], ["Al", 0.8025, 0.3513, 0.81], ["O", 0.9846, 0.9503, 0.8626], ["O", 0.3253, 0.49, 0.6908], ["Sm", 0.6305, 0.0197, 0.928]]}, "definitions": "The barrier for holes is the channel's valence edge less the insulator's, and that for electrons is the insulator's conduction edge less the channel's. By our own rule, the glass's valence edge passes over one filled level for every 20 anions, which in oxides usually puts it 0.2 to 0.7 eV under the highest, and with nitrogen can put it further. Its conduction edge passes over up to as many empty levels that are spread over fewer than ten atoms.", "run_times": ["r²SCAN and HSE06 on the channel's crystal in our DFT code (4 atoms): 11 s on 16 vCPUs (Intel Xeon).", "melt, quench and vibrations of the glass with PET-MAD, 6 runs (115 atoms): 1,378 to 2,561 s each on 4 vCPUs (AMD EPYC).", "r²SCAN relaxation of the glass in our DFT code, 6 runs (115 atoms): 91 to 213 s each on 16 vCPUs (AMD EPYC, Intel Xeon).", "levels of the glass in our DFT code, once with HSE06 and twice with dielectric-dependent PBE0, 6 runs (115 atoms): 148 to 347 s each on 16 vCPUs (AMD EPYC, Intel Xeon).", "melt and quench of the insulator on the channel with PET-MAD, 10 runs (302 atoms): 1,147 to 1,619 s each on 16 vCPUs (AMD EPYC, Intel Xeon).", "r²SCAN relaxation of the stack in our DFT code, 10 runs (392 atoms): 365 to 788 s each on 16 vCPUs (AMD EPYC, Intel Xeon)."]}